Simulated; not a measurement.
{"formula": "Sc6NiGa5", "space_group": "Cmmm", "property": "magnetic ground state among collinear orders", "method": {"name": "r²SCAN", "program": "dft", "known_error": "On metals of V to Ni other than oxides and halides in our tests, it told rightly whether a magnet has a net moment or is an antiferromagnet in 82 of 96, made strong magnets' net moments 14% too large on average, and gave moments to 13 of 22 that have no magnetic order. Its competing phases and elements may have used any of our builds. Put on one zero, their energies agreed within 0.13 meV per atom in nine of ten, but about one magnetic run in fifty ended in another state."}, "notes": ["The moments are spins alone, and a site's is that within a sphere whose radius is about 0.4 of its atom's shortest bond.", "A label such as Sc1 counts that element's sites, in the structure's order.", "The polarisation is averaged over about 0.1 eV.", "Moments that are too large can reverse the polarisation's sign, as they do in iron.", "In our tests r²SCAN made most magnetic metals' net moments too large, a few by over half. A weak moment can be several times too large, and even a large one may not be real."], "caution": "Some of these results are doubtful; see the notes after them.", "values": {"magnetic_order": "ferromagnetic", "kind_of_order_is_decided_in_this_method": false, "net_moment_μB_per_formula_unit": 1.17, "magnetisation_T": 0.062, "site_moments_μB": {"Sc1": 0.04, "Sc2": 0.06, "Ni": 0.62}, "spin_polarisation_at_fermi_level_percent": 8, "list_of_orders": [{"order": "spins opposed in none of the Ni–Ni pairs at 4.69 Å, none at 6.60 Å and all at 7.42 Å", "energy_meV_per_magnetic_atom": -4.2}, {"order": "spins opposed in all of the Ni–Ni pairs at 4.69 Å, none at 6.60 Å and half at 7.42 Å", "energy_meV_per_magnetic_atom": -1.0}, {"order": "parallel spins", "energy_meV_per_magnetic_atom": 0}, {"order": "spins opposed in half of the Ni–Ni pairs at 4.69 Å, all at 6.60 Å and 3/4 at 7.42 Å", "energy_meV_per_magnetic_atom": 1.0}]}, "structure": {"cell": {"a": 4.693, "b": 14.085, "c": 6.602}, "sites": [["Sc", "4k", 0, 0, 0.2459], ["Sc", "8n", 0, 0.3365, 0.2448], ["Ni", "2b", 0.5, 0, 0], ["Ga", "2c", 0.5, 0, 0.5], ["Ga", "4i", 0, 0.1636, 0], ["Ga", "4j", 0, 0.1692, 0.5]], "relaxed_in": "r²SCAN", "starting_structure": "a calculated one from the Alexandria database"}, "ground_state": {"method": "r²SCAN", "program": "dft", "energy_above_hull_meV_per_atom": 62}, "notes_on_the_results": {"notes": ["By their coarse meshes of k-points, the list's energies can be several meV off.", "The magnetic order is undecided, since the lowest states are too close to rank with confidence. One of them has opposed spins and no net moment, and the values are for another.", "This is the lowest state found from eight collinear starts. The list's distances and energies, per Ni, are from rougher runs with fewer k-points, on the structure relaxed from parallel spins. With the two compared states relaxed and with the full k-points, the best other state lies 0.4 meV per Ni higher. The list leaves out further states, from +1.8 up."]}}